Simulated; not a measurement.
{"formula": "CsBiPdF6", "space_group": "Cm", "property": "band gap", "method": {"name": "HSE06, without phonons or spin–orbit coupling, but for the values that name the coupling", "program": "dft", "known_error": "We have no test on such crystals, and in our tests on nine compounds of Pd, Pt or Ir without moments, none an oxide, fluoride or chloride, HSE06 missed the measured gap by 0.3 eV on average, either way."}, "notes": ["If this gap lies between the filled and the empty d levels of Pd, excitations within that shell can absorb light far below it.", "The change that spin–orbit coupling makes to the gap is from HSE06 made self-consistent with it.", "Coordinates of k are in the reciprocal axes of the conventional cell."], "values": {"band_gap_eV": 3.43, "gap_type": "indirect", "valence_top_at": "zone-boundary point k = (1, 0, −0.5)", "conduction_bottom_at": "zone-boundary point k = (0, 0, 0.5)", "least_direct_gap_eV": 3.6, "least_direct_gap_at": "zone-boundary point k = (0, 0, 0.5)", "band_gap_with_spin_orbit_eV": 3.31, "least_direct_gap_with_spin_orbit_eV": 3.46}, "structure": {"cell": {"a": 10.861, "b": 7.318, "c": 4.53, "beta": 91.84}, "sites": [["Cs", "2a", 0, 0, 0], ["Bi", "2a", 0.3611, 0, 0.5167], ["Pd", "2a", 0.6865, 0, 0.4444], ["F", "2a", 0.1707, 0, 0.5209], ["F", "2a", 0.332, 0, 0.0466], ["F", "4b", 0.053, 0.3228, 0.3922], ["F", "4b", 0.3207, 0.313, 0.4963]], "relaxed_in": "r²SCAN", "starting_structure": "a calculated one from the Alexandria database"}, "ground_state": {"method": "r²SCAN", "program": "dft", "energy_above_hull_meV_per_atom": 69, "band_gap_eV": 1.72, "band_gap_with_spin_orbit_eV": 1.62, "magnetic_order": "none"}, "notes_on_the_results": {"notes": ["The remaining notes are on the crystal's structure and ground state.", "The crystal's relaxation began in space group P1 with 9 atoms in the primitive cell, and ended within 0.03 Å of the higher symmetry of space group Cm."]}, "run_times": {"this_property": ["HSE06 single point with band energies, 2 runs (9 atoms): 13 s (24 k-points, bands at 2 k-points) and 54 s (48 k-points, bands at 4 k-points) on 16 vCPUs (Intel Xeon).", "HSE06+SOC single point with band energies (9 atoms, 24 k-points, bands at 2 k-points): 91 s on 16 vCPUs (Intel Xeon).", "Together these used 42 vCPU-minutes."]}}